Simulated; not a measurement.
{"formula": "Co3Ni2Rh2", "space_group": "C2/m", "property": "magnetic ground state among collinear orders", "method": {"name": "r²SCAN", "program": "dft", "known_error": "On metals of V to Ni other than oxides and halides in our tests, it told rightly whether a magnet has a net moment or is an antiferromagnet in 82 of 96, made strong magnets' net moments 14% too large on average, and gave moments to 13 of 22 that have no magnetic order. Its competing phases and elements may have used any of our builds. Put on one zero, their energies agreed within 0.13 meV per atom in nine of ten, but about one magnetic run in fifty ended in another state."}, "notes": ["The moments are spins alone, and a site's is that within a sphere whose radius is about 0.4 of its atom's shortest bond.", "A label such as Co1 counts that element's sites, in the structure's order.", "Moments that are too large can reverse the polarisation's sign, as they do in iron.", "r²SCAN puts the magnetic metals Cr, Fe and Co too low in energy beside many of their compounds, so one that has been made can seem unstable, most of all where that element is among its competing phases.", "In our tests r²SCAN made most magnetic metals' net moments too large, a few by over half. A weak moment can be several times too large, and even a large one may not be real."], "caution": "Some of these results are doubtful; see the notes after them.", "structure": {"cell": {"a": 10.819, "b": 2.596, "c": 6.247, "beta": 110.01}, "sites": [["Co", "2a", 0, 0, 0], ["Co", "4i", 0.2881, 0, 0.8667], ["Ni", "4i", 0.4208, 0, 0.2714], ["Rh", "4i", 0.1371, 0, 0.4218]], "relaxed_in": "r²SCAN", "starting_structure": "a calculated one from the Alexandria database"}, "values": {"magnetic_order": "ferromagnetic", "kind_of_order_is_decided_in_this_method": true, "net_moment_μB_per_formula_unit": 9.05, "magnetisation_T": 1.28, "site_moments_μB": {"Co1": 2.1, "Co2": 2.08, "Ni": 0.89, "Rh": 0.78}, "spin_polarisation_at_fermi_level_percent": -59, "list_of_orders": [{"order": "parallel spins", "energy_meV_per_magnetic_atom": 0}, {"order": "spins opposed in none of the Co2–Ni pairs at 2.44 Å, none of the Co2–Co2 pairs at 2.46 Å and half of the Ni–Rh pairs at 2.56 Å (0.4 μB on Rh)", "energy_meV_per_magnetic_atom": 38}, {"order": "spins opposed in none of the Co2–Ni pairs at 2.44 Å, all of the Co2–Co2 pairs at 2.46 Å and none of the Ni–Rh pairs at 2.56 Å (0.6 μB on Ni and 0.5 μB on Rh)", "energy_meV_per_magnetic_atom": 125}, {"order": "spins opposed in all of the Co2–Ni pairs at 2.44 Å, all of the Co2–Co2 pairs at 2.46 Å and none of the Ni–Rh pairs at 2.56 Å (0.7 μB on Ni and 0.2 μB on Rh)", "energy_meV_per_magnetic_atom": 208}]}, "ground_state": {"method": "r²SCAN", "program": "dft", "energy_above_hull_meV_per_atom": 55}, "notes_on_the_results": {"notes": ["By their coarse meshes of k-points, the list's energies can be several meV off.", "The polarisation is averaged over about 0.1 eV, and is negative since it favours the minority spin.", "This is the lowest state found from 37 collinear starts. The list's distances and energies, per Co or Ni atom, are from rougher runs with fewer k-points, on the structure relaxed from parallel spins. With the two compared states relaxed and with the full k-points, the best other state lies 36 meV per Co or Ni atom higher. The list leaves out further states, from +130 up.", "The ground state leaves out spin–orbit coupling, which is strong on Rh, and can change or remove the moments, and with them the order and any gap."]}}